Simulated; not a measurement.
{"formula": "Ho5Rh3", "space_group": "P6_3/mcm", "property": "phonon-limited electrical resistivity", "method": {"name": "An attempt at harmonic phonons and their coupling to each spin's electrons by linear response in PBEsol, without spin–orbit coupling", "program": "our DFT code", "known_error": "It leaves out magnons and disorder of the spins, and in our tests it gave 0.24 to 0.79 times the measured resistivities of seven magnets that are ordered at 300 K, and Fe's current a polarisation of 21%, against 77% measured in a film (arXiv:2412.20531), but no crystal in those tests has 4f moments."}, "notes": ["It's in PBEsol since we don't run r²SCAN's linear response on magnets.", "The remaining notes are on the crystal's structure and ground state.", "A real form can lie above another if it is made at high pressure or temperature. DFT can also misrank two forms, as r²SCAN puts rutile above anatase, and hcp Co above bcc.", "Ho is calculated as trivalent, with its 4f electrons held in the core, so their moment and levels are left out. Its PAW file is pslibrary's, regenerated with an added f projector that was set by agreement with VASP."], "caution": "The crystal's structure or ground state is in some doubt; see the notes after the results.", "structure": {"cell": {"a": 8.17, "c": 6.231}, "sites": [["Ho", "4d", "1/3", "2/3", 0], ["Ho", "6g", 0.2537, 0, 0.25], ["Rh", "6g", 0.6046, 0, 0.25]], "relaxed_in": "r²SCAN", "starting_structure": "a measured one from the Crystallography Open Database"}, "values": {"resistivity_300K_microohm_cm": null}, "ground_state": {"method": "r²SCAN", "program": "our DFT code", "energy_above_hull_meV_per_atom": 35, "magnetic_order_without_4f_moments": "ferromagnetic", "kind_of_order_is_decided_in_this_method": false}, "notes_on_the_results": {"notes": ["No value is given. PBEsol loses its moments, so the response would be of another state than the ground state's. Either state may be the real one.", "The remaining notes are on the crystal's structure and ground state.", "The crystal lies 35 meV per atom above another structure of this formula, one built by analogy with a form of Ho₅Ir₃, in space group P4/ncc.", "The magnetic order is undecided, since the lowest states are too close to rank with confidence. DFT often gives a metal weak moments, outside its 4f shells, that the real one lacks, so this one's may not be real. In the real crystal, ordered 4f spins can induce such weak moments, and set their order."]}, "run_times": {"this_property": ["Our DFT code, PBEsol single point, 3 runs (16 atoms): from 43 s (288 k-points) to 2.3 min (288 k-points, spin-polarised) on 4 vCPUs (Intel Xeon), summing to 4.2 min.", "Our DFT code, PBEsol relaxation (16 atoms, 150 k-points, 8 steps): 44 s on 16 vCPUs (Intel Xeon).", "Together these used 29 vCPU-minutes."]}}